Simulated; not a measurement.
{"formula": "SrAu2InGa", "space_group": "P4/nmm", "property": "relaxed structure and formation energy", "method": {"name": "r²SCAN", "program": "our DFT code", "known_error": "On alloys and other crystals with few anions or none in our tests, it missed measured formation enthalpies by 0.05 eV per atom and volumes by 1.5% on average. Its competing phases and elements may have used any of our builds. Put on one zero, their energies agreed within 0.13 meV per atom in nine of ten, but about one magnetic run in fifty ended in another state."}, "notes": ["A learned potential took the relaxation's first steps, and DFT finished it. No distortion of lower symmetry was looked for, except any that an order of spins or orbitals brings, so the crystal may be unstable against one.", "The values with spin–orbit coupling rest on a further run, with no atom moved. All the others leave it out. In our tests on six compounds, our DFT code and VASP differed by 0.01 eV per atom on average in the coupling's effect on the formation energy.", "The hull is built from a list of measured and predicted phases of these elements, in the same method. Most of those were relaxed by a learned potential and then loosely by DFT, which in a few left the potential's cell as it was.", "In our tests the cohesive energies of 22 transition metals missed by 0.4 eV per atom on average, and a compound carries its elements' errors in proportion.", "The states at the Fermi level are averaged over about 0.1 eV.", "A label such as Au1 counts that element's sites, in the structure's order.", "The formation energy is relative to fcc Sr (ferromagnetic in r²SCAN, unlike the real metal; the moments lower that metal by about 8 meV per Sr atom), fcc Au, tetragonal In and α-Ga.", "Our list of phases has no other structure of this formula, so none was compared."], "values": {"formation_energy_eV_per_atom": -0.602, "energy_above_hull_meV_per_atom": 38, "cohesive_energy_eV_per_atom": 3.38, "band_gap_eV": 0.0, "states_at_fermi_level_per_eV_per_atom": 0.42, "unenhanced_sommerfeld_coefficient_mJ_per_K2_per_mol_of_atoms": 0.99, "density_g_per_cm3": 9.49, "volume_Å3_per_atom": 23.31, "magnetic_order": "none", "formation_energy_with_spin_orbit_eV_per_atom": -0.615, "band_gap_with_spin_orbit_eV": 0.0, "states_at_fermi_level_with_spin_orbit_per_eV_per_atom": 0.42, "dimensions_of_bonding": 3, "is_polar": false, "nearest_neighbours_Å": {"Au–Ga": 2.62, "Au–In": 2.73, "Sr–Ga": 3.48}, "neighbours": {"Sr": "4 Ga at 3.48 Å, 4 In at 3.55 Å and 8 Au (4 at 3.57 and 4 at 3.64 Å)", "Au1": "4 In at 2.74 Å, 4 Au at 3.29 Å and 4 Sr at 3.64 Å [distorted cuboctahedron]", "Au2": "4 Ga at 2.62 Å, 1 In at 2.73 Å and 4 Sr at 3.57 Å", "In": "5 Au (1 at 2.73 and 4 at 2.74 Å) and 4 Sr at 3.55 Å", "Ga": "4 Au at 2.62 Å, 4 Ga at 3.29 Å and 4 Sr at 3.48 Å"}, "lowest_mixture_of_other_formulas": [{"formula": "SrAu2Ga2", "space_group": "P4/nmm", "share_of_atoms": 0.5, "formation_energy_eV_per_atom": -0.64, "structure_is_from": "the Materials Project"}, {"formula": "SrAu2In2", "space_group": "Pnma", "share_of_atoms": 0.5, "formation_energy_eV_per_atom": -0.641, "structure_is_from": "the Materials Project"}], "energy_above_that_mixture_meV_per_atom": 38}, "structure": {"origin_choice": 2, "cell": {"a": 4.649, "c": 10.787}, "sites": [["Sr", "2c", 0.25, 0.25, 0.2594], ["Au", "2a", 0.75, 0.25, 0], ["Au", "2c", 0.25, 0.25, 0.6115], ["In", "2c", 0.25, 0.25, 0.8648], ["Ga", "2b", 0.75, 0.25, 0.5]], "relaxed_in": "r²SCAN", "before_relaxation": {"source": "a calculated one from the Open Quantum Materials Database", "space_group": "P4/nmm", "origin_choice": 2, "cell": {"a": 4.67, "c": 11.036}, "sites": [["Sr", "2c", 0.25, 0.25, 0.2575], ["Au", "2a", 0.75, 0.25, 0], ["Au", "2c", 0.25, 0.25, 0.614], ["In", "2c", 0.25, 0.25, 0.8631], ["Ga", "2b", 0.75, 0.25, 0.5]]}}, "notes_on_the_results": {"notes": ["No lower state came from starting with parallel spins."]}, "run_times": {"relaxation_and_ground_state": ["The learned potential PET-MAD, first guess at the structure, which DFT may not use (10 atoms): 18 s on 4 vCPUs (AMD EPYC).", "Our DFT code, r²SCAN single point, 5 runs (10 atoms): from 13 s (75 k-points, spin-polarised) to 19 s (128 k-points, spin-polarised, light settings) on 4 vCPUs (Intel Xeon), summing to 80 s.", "Our DFT code, r²SCAN relaxation (10 atoms, 192 k-points, 5 steps): 5 s on 16 vCPUs (AMD EPYC).", "Our DFT code, r²SCAN single point with band energies (10 atoms, 196 k-points, bands at 111 k-points): 15 s on 16 vCPUs (Intel Xeon).", "Our DFT code, r²SCAN single point with density of states (10 atoms, 147 k-points, 1,176-point k-mesh for the density of states): 12 s on 16 vCPUs (Intel Xeon).", "Our DFT code, r²SCAN+SOC single point with density of states (10 atoms, 147 k-points, 1,176-point k-mesh for the density of states): 53 s on 16 vCPUs (Intel Xeon).", "Together these used 29 vCPU-minutes."]}}